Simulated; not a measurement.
{"formula": "ScFe6Ge6", "space_group": "P6/mmm", "property": "plasma frequency and Fermi velocity", "method": {"name": "r²SCAN", "program": "The DFT code and BoltzTraP2 26.3.1", "known_error": "In our tests on 28 metals, its plasma frequencies missed the measured ones by 13% in the median and were mostly too high, most of all in the magnets Fe and FeSn, at 1.7 and 2.6 times the measured."}, "notes": ["BoltzTraP2 interpolated the bands from 259 irreducible k-points. The sums over the Fermi surface are at 300 K, without spin–orbit coupling. The plasma frequency is Drude's, unscreened. All electrons are taken to have one mean free path λ, which isn't calculated. Correlations that make electrons heavier are left out.", "These are the figures of the magnetic order that is given, and can change much with that order.", "The remaining notes are on the crystal's structure and ground state.", "r²SCAN can give a metal moments that are too large, or that the real one lacks, and can choose the wrong order."], "values": {"plasma_frequency_eV": 2.27, "rms_fermi_velocity_1e5_m_per_s": 2.53, "resistivity_times_mean_free_path_1e-16_ohm_m2": 25.8, "lowest_plasma_frequency_eV": 2.16, "highest_plasma_frequency_eV": 2.47, "resistivity_times_mean_free_path_along_best_axis_1e-16_ohm_m2": 23.6, "resistivity_times_mean_free_path_along_worst_axis_1e-16_ohm_m2": 27.1}, "structure": {"cell": {"a": 5.065, "c": 8.101}, "sites": [["Sc", "1a", 0, 0, 0], ["Fe", "6i", 0.5, 0, 0.2491], ["Ge", "2c", "1/3", "2/3", 0], ["Ge", "2d", "1/3", "2/3", 0.5], ["Ge", "2e", 0, 0, 0.3414]], "relaxed_in": "r²SCAN", "starting_structure": "a calculated one from the Materials Project"}, "ground_state": {"method": "r²SCAN", "program": "dft", "energy_above_hull_meV_per_atom": 0, "magnetic_order": "antiferromagnetic"}, "notes_on_the_results": {"notes": ["The plasma frequency is 2.16 eV in the ab plane and 2.47 along c, with a root mean square of 2.27.", "The resistivity times λ is 27.1 × 10⁻¹⁶ Ω m² in the ab plane and 23.6 along c, with a harmonic mean of 25.8."]}, "run_times": {"this_property": ["r²SCAN single point with band energies, 5 runs (13 atoms, 600 k-points, spin-polarised): from 45 s (bands at 48 k-points) to 1.8 min (bands at 320 k-points) on 16 vCPUs (AMD EPYC), summing to 6.2 min.", "BoltzTraP2, band interpolation and Boltzmann transport, 3 runs (13 atoms, 10 bands): from 3 s (48 irreducible k-points) to 3 s (259 irreducible k-points) on 4 vCPUs (AMD EPYC), summing to 9 s.", "Together these used 1.7 vCPU-hours."]}}